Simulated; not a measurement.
{"formula": "HfWB2", "space_group": "Amm2", "property": "relaxed structure and formation energy", "method": {"name": "r²SCAN", "program": "dft", "known_error": "On alloys and other crystals with few anions or none in our tests, it missed measured formation enthalpies by 0.05 eV per atom and volumes by 1.5% on average. Its competing phases and elements may have used any of our builds. Put on one zero, their energies agreed within 0.13 meV per atom in nine of ten, but about one magnetic run in fifty ended in another state."}, "notes": ["A learned potential took the relaxation's first steps, and DFT finished it. No distortion of lower symmetry was looked for, except any that an order of spins or orbitals brings, so the crystal may be unstable against one.", "The values with spin–orbit coupling rest on a further run, with no atom moved. All the others leave it out.", "The hull is built from a list of measured and predicted phases of these elements, in the same method. Most of those were relaxed by a learned potential and then loosely by DFT, which in a few left the potential's cell as it was.", "In our tests the cohesive energies of 22 transition metals missed by 0.4 eV per atom on average, and a compound carries its elements' errors in proportion.", "The states at the Fermi level are averaged over about 0.1 eV.", "A label such as B1 counts that element's sites, in the structure's order.", "The formation energy is relative to hcp Hf, bcc W and α-rhombohedral B.", "Our list of phases has no other structure of this formula, so none was compared."], "structure": {"cell": {"a": 3.157, "b": 3.267, "c": 8.822}, "sites": [["Hf", "2a", 0, 0, 0], ["W", "2b", 0.5, 0, 0.2896], ["B", "2a", 0, 0, 0.7098], ["B", "2b", 0.5, 0, 0.5987]], "relaxed_in": "r²SCAN", "before_relaxation": {"source": "a calculated one from the Alexandria database", "space_group": "Amm2", "cell": {"a": 3.169, "b": 3.283, "c": 8.868}, "sites": [["Hf", "2a", 0, 0, 0], ["W", "2b", 0.5, 0, 0.2889], ["B", "2a", 0, 0, 0.7087], ["B", "2b", 0.5, 0, 0.5986]]}}, "values": {"formation_energy_eV_per_atom": -0.703, "energy_above_hull_meV_per_atom": 99, "cohesive_energy_eV_per_atom": 7.38, "band_gap_eV": 0.0, "states_at_fermi_level_per_eV_per_atom": 0.15, "unenhanced_sommerfeld_coefficient_mJ_per_K2_per_mol_of_atoms": 0.35, "density_g_per_cm3": 14.01, "volume_Å3_per_atom": 11.37, "magnetic_order": "none", "formation_energy_with_spin_orbit_eV_per_atom": -0.699, "band_gap_with_spin_orbit_eV": 0.0, "states_at_fermi_level_with_spin_orbit_per_eV_per_atom": 0.15, "dimensions_of_bonding": 3, "is_polar": true, "nearest_neighbours_Å": {"B–B": 1.86, "W–B": 2.35, "Hf–B": 2.43}, "neighbours": {"Hf": "7 B (4 at 2.43, 2 at 2.47 and 1 at 2.56 Å), 6 W (4 at 2.93 and 2 at 3.00 Å) and 4 Hf (2 at 3.16 and 2 at 3.27 Å)", "W": "7 B (2 at 2.35, 4 at 2.38 and 1 at 2.73 Å), 6 Hf (4 at 2.93 and 2 at 3.00 Å) and 4 W (2 at 3.16 and 2 at 3.27 Å)", "B1": "2 B at 1.86 Å (116° apart), 4 W at 2.38 Å and 3 Hf (2 at 2.47 and 1 at 2.56 Å)", "B2": "2 B at 1.86 Å (116° apart), 3 W (2 at 2.35 and 1 at 2.73 Å) and 4 Hf at 2.43 Å"}, "lowest_mixture_of_other_formulas": [{"formula": "HfB2", "space_group": "P6/mmm", "share_of_atoms": 0.75, "formation_energy_eV_per_atom": -1.07, "structure_is_from": "the Materials Project"}, {"formula": "W", "share_of_atoms": 0.25}], "energy_above_that_mixture_meV_per_atom": 99}, "notes_on_the_results": {"notes": ["No lower state came from starting with parallel spins.", "Its electrons could fill whole bands, but these overlap the next by at least 1.37 eV."]}, "run_times": {"relaxation_and_ground_state": ["The learned potential PET-MAD, first guess at the structure, which DFT may not use (4 atoms): 14 s on 4 vCPUs (AMD EPYC).", "r²SCAN single point, 4 runs (4 atoms): from 5 s (200 k-points, spin-polarised) to 21 s (672 k-points, spin-polarised, light settings) on 4 vCPUs, summing to 51 s.", "r²SCAN relaxation (4 atoms, 864 k-points, 7 steps): 22 s on 4 vCPUs (Intel Xeon).", "r²SCAN relaxation (4 atoms, 4,400 k-points, 6 steps): 32 s on 16 vCPUs (Intel Xeon).", "r²SCAN single point with band energies (4 atoms, 972 k-points, bands at 704 k-points): 26 s on 4 vCPUs (Intel Xeon).", "r²SCAN single point with density of states (4 atoms, 4,000 k-points): 20 s on 16 vCPUs (Intel Xeon).", "r²SCAN+SOC single point with density of states (4 atoms, 4,000 k-points): 34 s on 16 vCPUs (Intel Xeon).", "Together these used 30 vCPU-minutes."]}}